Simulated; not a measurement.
{"material": "amorphous Zr₀.₇Hf₀.₃O₁.₂₂N₀.₅₂ on 4H-SiC", "family": "amorphous insulators on GaN and silicon carbide", "design": {"channel": "4H-SiC", "host": "Zr", "guest": "Hf", "share": 0.3, "nitrogen": 0.3}, "what": "one periodic stack of amorphous Zr₀.₇Hf₀.₃O₁.₂₂N₀.₅₂ and 4H-SiC(0001), with two interfaces", "formula": "Hf11Zr25C120H24N22O51Si120", "method": "Quenched from the melt with the learned potential PET-MAD, and partly relaxed in r²SCAN with the channel's inner planes held. The barriers use this stack's line-up, HSE06 edges for the channel, and dielectric-dependent PBE0 edges for the vibrating glass. The channel is two mirrored halves, whose backs are capped with hydrogen and face each other across a gap.", "check_against_measurements": {"summary": "Barriers for holes were compared with 18 photoemission values from three groups, mostly of simple oxides on GaN. A change of insulator within one group's values was 0.63 eV off, against 1.03 eV for predicting no change, but among the metal oxides alone it was hardly better than predicting no change. Barriers for electrons failed the same check (1.6 eV off, no better than no change), and oxynitrides, the interface's own dipole and the other properties are unchecked.", "properties": {"barrier for holes": {"bar": "missed, with an error in a change of 0.63 eV, where 0.5 was allowed and predicting no change gives 1.03", "least_change_taken_as_resolved": "0.65 eV"}}, "failed": {"barrier for electrons": "an error in a change of 1.63 eV, against a bar of 0.50 and 1.60 for predicting no change"}}, "known_limit": "Against 12 measured cases on GaN and SiC, ten of this method's conduction edges were within about 0.8 eV, as often high as low. MgO's was about 3 eV too low, and that of an oxide of Al and Ti 1.5 eV too high. So a change in the barrier for electrons between insulators was no better than predicting none.", "caveats": ["By our own rule, a cell is partly crystallised if its cations' strongest Bragg peak is over half a perfect crystal's. Glassy ones have 0.15 to 0.4 of it, and some lie between.", "The hybrid's gaps of these glasses can miss those of real films by about 2 eV either way. Silica's is 9.9 eV against a measured 8.9 (Afanas'ev and Stesmans, 2000), and MgO's barriers on GaN are 2.3 eV for holes and 0.1 for electrons, against a measured 1.2 and 2.8 (Supardan and colleagues, 2019)."], "quench_ps": 13.8, "partly_crystallised": false, "strongest_bragg_peak_of_the_cations": 0.373, "barriers_ev": {"electrons": -0.518, "holes": 1.209}, "r2scan_gap_at_one_k_point_ev": 2.159, "largest_force_left_ev_angstrom": 0.113, "structure_from_learned_potential": {"lattice_angstrom": [[9.228, 5.328, 0.0], [-9.228, 5.328, 0.0], [0.0, 0.0, 43.931]], "sites_fractional": [["Si", 0.9985, 0.4971, 0.624], ["Si", 0.1658, 0.8318, 0.6254], ["Si", 0.9975, 0.9998, 0.6256], ["Si", 0.1664, 0.3355, 0.623], ["Si", 0.3353, 0.6696, 0.623], ["Si", 0.3322, 0.1685, 0.6257], ["Si", 0.4973, 0.5002, 0.6243], ["Si", 0.6672, 0.8336, 0.6242], ["Si", 0.502, 0.0027, 0.6246], ["Si", 0.6639, 0.3337, 0.6246], ["Si", 0.8313, 0.6657, 0.6247], ["Si", 0.8325, 0.1661, 0.6228], ["C", 0.1664, 0.6661, 0.6098], ["C", 0.3331, 0.0012, 0.6114], ["C", 0.1661, 0.1669, 0.6107], ["C", 0.3331, 0.5017, 0.6095], ["C", 0.5011, 0.8364, 0.6099], ["C", 0.4982, 0.3338, 0.6102], ["C", 0.6643, 0.665, 0.6099], ["C", 0.8327, 0.9994, 0.6091], ["C", 0.6653, 0.1682, 0.6097], ["C", 0.8315, 0.4987, 0.6101], ["C", 0.0001, 0.8337, 0.6105], ["C", 0.0, 0.3332, 0.6089], ["Si", 0.1663, 0.6666, 0.5667], ["Si", 0.3331, 0.0003, 0.5673], ["Si", 0.1665, 0.1663, 0.5671], ["Si", 0.3333, 0.5003, 0.5663], ["Si", 0.5004, 0.8344, 0.5666], ["Si", 0.4997, 0.3335, 0.5669], ["Si", 0.6664, 0.6663, 0.5668], ["Si", 0.8334, 0.9995, 0.5666], ["Si", 0.666, 0.1668, 0.5666], ["Si", 0.8328, 0.4997, 0.5669], ["Si", 0.9999, 0.8334, 0.5672], ["Si", 0.0001, 0.3334, 0.5663], ["C", 0.1667, 0.5, 0.5523], ["C", 0.3333, 0.8333, 0.5523], ["C", 0.1667, 1.0, 0.5523], ["C", 0.3333, 0.3333, 0.5523], ["C", 0.5, 0.6667, 0.5523], ["C", 0.5, 0.1667, 0.5523], ["C", 0.6667, 0.5, 0.5523], ["C", 0.8333, 0.8333, 0.5523], ["C", 0.6667, 1.0, 0.5523], ["C", 0.8333, 0.3333, 0.5523], ["C", 0.0, 0.6667, 0.5523], ["C", 0.0, 0.1667, 0.5523], ["Si", 0.1667, 0.5, 0.5092], ["Si", 0.3333, 0.8333, 0.5092], ["Si", 0.1667, 1.0, 0.5092], ["Si", 0.3333, 0.3333, 0.5092], ["Si", 0.5, 0.6667, 0.5092], ["Si", 0.5, 0.1667, 0.5092], ["Si", 0.6667, 0.5, 0.5092], ["Si", 0.8333, 0.8333, 0.5092], ["Si", 0.6667, 1.0, 0.5092], ["Si", 0.8333, 0.3333, 0.5092], ["Si", 0.0, 0.6667, 0.5092], ["Si", 0.0, 0.1667, 0.5092], ["C", 0.1667, 0.6667, 0.4948], ["C", 0.3333, 0.0, 0.4948], ["C", 0.1667, 0.1667, 0.4948], ["C", 0.3333, 0.5, 0.4948], ["C", 0.5, 0.8333, 0.4948], ["C", 0.5, 0.3333, 0.4948], ["C", 0.6667, 0.6667, 0.4948], ["C", 0.8333, 0.0, 0.4948], ["C", 0.6667, 0.1667, 0.4948], ["C", 0.8333, 0.5, 0.4948], ["C", 0.0, 0.8333, 0.4948], ["C", 0.0, 0.3333, 0.4948], ["Si", 0.1667, 0.6667, 0.4518], ["Si", 0.3333, 0.0, 0.4518], ["Si", 0.1667, 0.1667, 0.4518], ["Si", 0.3333, 0.5, 0.4518], ["Si", 0.5, 0.8333, 0.4518], ["Si", 0.5, 0.3333, 0.4518], ["Si", 0.6667, 0.6667, 0.4518], ["Si", 0.8333, 0.0, 0.4518], ["Si", 0.6667, 0.1667, 0.4518], ["Si", 0.8333, 0.5, 0.4518], ["Si", 0.0, 0.8333, 0.4518], ["Si", 0.0, 0.3333, 0.4518], ["C", 1.0, 0.5, 0.4377], ["C", 0.1667, 0.8333, 0.4377], ["C", 0.0, 0.0, 0.4377], ["C", 0.1667, 0.3333, 0.4377], ["C", 0.3333, 0.6667, 0.4377], ["C", 0.3333, 0.1667, 0.4377], ["C", 0.5, 0.5, 0.4377], ["C", 0.6667, 0.8333, 0.4377], ["C", 0.5, 1.0, 0.4377], ["C", 0.6667, 0.3333, 0.4377], ["C", 0.8333, 0.6667, 0.4377], ["C", 0.8333, 0.1667, 0.4377], ["Si", 1.0, 0.5, 0.3945], ["Si", 0.1667, 0.8333, 0.3945], ["Si", 0.0, 0.0, 0.3945], ["Si", 0.1667, 0.3333, 0.3945], ["Si", 0.3333, 0.6667, 0.3945], ["Si", 0.3333, 0.1667, 0.3945], ["Si", 0.5, 0.5, 0.3945], ["Si", 0.6667, 0.8333, 0.3945], ["Si", 0.5, 1.0, 0.3945], ["Si", 0.6667, 0.3333, 0.3945], ["Si", 0.8333, 0.6667, 0.3945], ["Si", 0.8333, 0.1667, 0.3945], ["C", 0.1667, 0.6667, 0.3802], ["C", 0.3333, 0.0, 0.3802], ["C", 0.1667, 0.1667, 0.3802], ["C", 0.3333, 0.5, 0.3802], ["C", 0.5, 0.8333, 0.3802], ["C", 0.5, 0.3333, 0.3802], ["C", 0.6667, 0.6667, 0.3802], ["C", 0.8333, 0.0, 0.3802], ["C", 0.6667, 0.1667, 0.3802], ["C", 0.8333, 0.5, 0.3802], ["C", 0.0, 0.8333, 0.3802], ["C", 0.0, 0.3333, 0.3802], ["H", 0.1667, 0.6667, 0.3558], ["H", 0.3333, 0.0, 0.3558], ["H", 0.1667, 0.1667, 0.3558], ["H", 0.3333, 0.5, 0.3558], ["H", 0.5, 0.8333, 0.3558], ["H", 0.5, 0.3333, 0.3558], ["H", 0.6667, 0.6667, 0.3558], ["H", 0.8333, 0.0, 0.3558], ["H", 0.6667, 0.1667, 0.3558], ["H", 0.8333, 0.5, 0.3558], ["H", 0.0, 0.8333, 0.3558], ["H", 0.0, 0.3333, 0.3558], ["Si", 0.999, 0.5127, 0.9984], ["Si", 0.167, 0.8391, 0.0013], ["Si", 0.9986, 0.0032, 0.0006], ["Si", 0.1646, 0.3389, 0.9992], ["Si", 0.3314, 0.6698, 0.0003], ["Si", 0.3308, 0.1695, 0.0015], ["Si", 0.4951, 0.5005, 0.9994], ["Si", 0.6616, 0.8335, 0.9995], ["Si", 0.5041, 0.0085, 0.9986], ["Si", 0.6708, 0.3378, 0.9997], ["Si", 0.8317, 0.6718, 0.9998], ["Si", 0.8337, 0.1679, 0.0005], ["C", 0.1673, 0.6722, 0.0145], ["C", 0.3349, 0.0046, 0.0142], ["C", 0.1646, 0.1718, 0.0142], ["C", 0.331, 0.5021, 0.0144], ["C", 0.4979, 0.8377, 0.0136], ["C", 0.5005, 0.3362, 0.0132], ["C", 0.6623, 0.6669, 0.0136], ["C", 0.8306, 0.0002, 0.0145], ["C", 0.6688, 0.1708, 0.0146], ["C", 0.8321, 0.5055, 0.0143], ["C", 0.9994, 0.8371, 0.0147], ["C", 0.9992, 0.34, 0.0127], ["Si", 0.1667, 0.6675, 0.0574], ["Si", 0.3341, 0.0006, 0.0574], ["Si", 0.1661, 0.1677, 0.0574], ["Si", 0.3329, 0.5001, 0.0573], ["Si", 0.4997, 0.8344, 0.0569], ["Si", 0.5006, 0.3343, 0.057], ["Si", 0.6657, 0.6664, 0.057], ["Si", 0.8325, 0.9997, 0.0573], ["Si", 0.6671, 0.1671, 0.0573], ["Si", 0.8332, 0.5008, 0.0571], ["Si", 0.9997, 0.8337, 0.0575], ["Si", 1.0, 0.3348, 0.0567], ["C", 0.1667, 0.5, 0.0715], ["C", 0.3333, 0.8333, 0.0715], ["C", 0.1667, 1.0, 0.0715], ["C", 0.3333, 0.3333, 0.0715], ["C", 0.5, 0.6667, 0.0715], ["C", 0.5, 0.1667, 0.0715], ["C", 0.6667, 0.5, 0.0715], ["C", 0.8333, 0.8333, 0.0715], ["C", 0.6667, 1.0, 0.0715], ["C", 0.8333, 0.3333, 0.0715], ["C", 0.0, 0.6667, 0.0715], ["C", 0.0, 0.1667, 0.0715], ["Si", 0.1667, 0.5, 0.1146], ["Si", 0.3333, 0.8333, 0.1146], ["Si", 0.1667, 1.0, 0.1146], ["Si", 0.3333, 0.3333, 0.1146], ["Si", 0.5, 0.6667, 0.1146], ["Si", 0.5, 0.1667, 0.1146], ["Si", 0.6667, 0.5, 0.1146], ["Si", 0.8333, 0.8333, 0.1146], ["Si", 0.6667, 1.0, 0.1146], ["Si", 0.8333, 0.3333, 0.1146], ["Si", 0.0, 0.6667, 0.1146], ["Si", 0.0, 0.1667, 0.1146], ["C", 0.1667, 0.6667, 0.129], ["C", 0.3333, 0.0, 0.129], ["C", 0.1667, 0.1667, 0.129], ["C", 0.3333, 0.5, 0.129], ["C", 0.5, 0.8333, 0.129], ["C", 0.5, 0.3333, 0.129], ["C", 0.6667, 0.6667, 0.129], ["C", 0.8333, 0.0, 0.129], ["C", 0.6667, 0.1667, 0.129], ["C", 0.8333, 0.5, 0.129], ["C", 0.0, 0.8333, 0.129], ["C", 0.0, 0.3333, 0.129], ["Si", 0.1667, 0.6667, 0.172], ["Si", 0.3333, 0.0, 0.172], ["Si", 0.1667, 0.1667, 0.172], ["Si", 0.3333, 0.5, 0.172], ["Si", 0.5, 0.8333, 0.172], ["Si", 0.5, 0.3333, 0.172], ["Si", 0.6667, 0.6667, 0.172], ["Si", 0.8333, 0.0, 0.172], ["Si", 0.6667, 0.1667, 0.172], ["Si", 0.8333, 0.5, 0.172], ["Si", 0.0, 0.8333, 0.172], ["Si", 0.0, 0.3333, 0.172], ["C", 1.0, 0.5, 0.1861], ["C", 0.1667, 0.8333, 0.1861], ["C", 0.0, 0.0, 0.1861], ["C", 0.1667, 0.3333, 0.1861], ["C", 0.3333, 0.6667, 0.1861], ["C", 0.3333, 0.1667, 0.1861], ["C", 0.5, 0.5, 0.1861], ["C", 0.6667, 0.8333, 0.1861], ["C", 0.5, 1.0, 0.1861], ["C", 0.6667, 0.3333, 0.1861], ["C", 0.8333, 0.6667, 0.1861], ["C", 0.8333, 0.1667, 0.1861], ["Si", 1.0, 0.5, 0.2293], ["Si", 0.1667, 0.8333, 0.2293], ["Si", 0.0, 0.0, 0.2293], ["Si", 0.1667, 0.3333, 0.2293], ["Si", 0.3333, 0.6667, 0.2293], ["Si", 0.3333, 0.1667, 0.2293], ["Si", 0.5, 0.5, 0.2293], ["Si", 0.6667, 0.8333, 0.2293], ["Si", 0.5, 1.0, 0.2293], ["Si", 0.6667, 0.3333, 0.2293], ["Si", 0.8333, 0.6667, 0.2293], ["Si", 0.8333, 0.1667, 0.2293], ["C", 0.1667, 0.6667, 0.2436], ["C", 0.3333, 0.0, 0.2436], ["C", 0.1667, 0.1667, 0.2436], ["C", 0.3333, 0.5, 0.2436], ["C", 0.5, 0.8333, 0.2436], ["C", 0.5, 0.3333, 0.2436], ["C", 0.6667, 0.6667, 0.2436], ["C", 0.8333, 0.0, 0.2436], ["C", 0.6667, 0.1667, 0.2436], ["C", 0.8333, 0.5, 0.2436], ["C", 0.0, 0.8333, 0.2436], ["C", 0.0, 0.3333, 0.2436], ["H", 0.1667, 0.6667, 0.268], ["H", 0.3333, 0.0, 0.268], ["H", 0.1667, 0.1667, 0.268], ["H", 0.3333, 0.5, 0.268], ["H", 0.5, 0.8333, 0.268], ["H", 0.5, 0.3333, 0.268], ["H", 0.6667, 0.6667, 0.268], ["H", 0.8333, 0.0, 0.268], ["H", 0.6667, 0.1667, 0.268], ["H", 0.8333, 0.5, 0.268], ["H", 0.0, 0.8333, 0.268], ["H", 0.0, 0.3333, 0.268], ["N", 0.944, 0.7674, 0.7229], ["N", 0.2406, 0.9309, 0.8439], ["Hf", 0.075, 0.7835, 0.8198], ["Zr", 0.6884, 0.1772, 0.6908], ["N", 0.2683, 0.9061, 0.7309], ["Hf", 0.5637, 0.3693, 0.8804], ["O", 0.329, 0.6568, 0.9628], ["Zr", 0.2471, 0.7771, 0.8806], ["O", 0.0655, 0.6243, 0.8471], ["O", 0.7819, 0.5669, 0.8899], ["O", 0.4608, 0.7268, 0.7707], ["Zr", 0.1016, 0.9699, 0.7401], ["N", 0.4386, 0.4783, 0.7234], ["O", 0.9956, 0.4946, 0.6611], ["O", 0.9113, 0.5065, 0.7245], ["N", 0.01, 0.5491, 0.9603], ["O", 0.3409, 0.1836, 0.6636], ["N", 0.1666, 0.437, 0.7739], ["N", 0.5161, 0.0316, 0.9596], ["Zr", 0.7518, 0.9972, 0.7449], ["O", 0.806, 0.9831, 0.85], ["N", 0.6157, 0.7695, 0.8939], ["N", 0.1749, 0.9004, 0.9038], ["O", 0.436, 0.4494, 0.7862], ["O", 0.7329, 0.4079, 0.8391], ["Hf", 0.8235, 0.8294, 0.6884], ["O", 0.4201, 0.7815, 0.8512], ["Zr", 0.0163, 0.4044, 0.74], ["Zr", 0.7711, 0.7358, 0.8718], ["Zr", 0.8263, 0.9514, 0.9355], ["O", 0.9052, 0.8058, 0.8343], ["N", 0.1075, 0.6681, 0.7852], ["N", 0.8335, 0.6679, 0.6638], ["Hf", 0.9261, 0.9877, 0.8056], ["O", 0.7631, 0.8526, 0.7778], ["O", 0.588, 0.2674, 0.7188], ["O", 0.142, 0.2055, 0.9006], ["Zr", 0.3346, 0.8391, 0.6903], ["Zr", 0.5731, 0.4085, 0.8103], ["O", 0.9945, 0.0078, 0.9634], ["O", 0.3114, 0.1754, 0.733], ["O", 0.1692, 0.8543, 0.9633], ["Zr", 0.6082, 0.9421, 0.8729], ["O", 0.508, 0.0051, 0.6634], ["Hf", 0.29, 0.7465, 0.759], ["Hf", 0.6941, 0.1882, 0.9365], ["O", 0.6159, 0.0852, 0.839], ["N", 0.9314, 0.3161, 0.8415], ["Zr", 0.1255, 0.4969, 0.933], ["Zr", 0.4073, 0.5897, 0.8651], ["Zr", 0.0976, 0.4845, 0.8122], ["Zr", 0.437, 0.0659, 0.8219], ["Zr", 0.7678, 0.244, 0.8083], ["O", 0.3488, 0.6758, 0.661], ["Zr", 0.2307, 0.0939, 0.8714], ["Zr", 0.5787, 0.6462, 0.7567], ["Hf", 0.3081, 0.5127, 0.6924], ["O", 0.5827, 0.5549, 0.8496], ["Zr", 0.893, 0.4488, 0.8747], ["N", 0.4246, 0.2418, 0.8449], ["Hf", 0.9921, 0.1765, 0.6872], ["O", 0.3189, 0.1674, 0.9637], ["O", 0.568, 0.0059, 0.7258], ["N", 0.2344, 0.6322, 0.717], ["O", 0.6665, 0.7974, 0.7223], ["O", 0.4521, 0.4707, 0.9031], ["O", 0.8411, 0.6886, 0.9629], ["N", 0.6508, 0.8225, 0.9603], ["N", 0.397, 0.1993, 0.9069], ["O", 0.6957, 0.2919, 0.8964], ["O", 0.0512, 0.6166, 0.9035], ["Hf", 0.3098, 0.3039, 0.9313], ["O", 0.3905, 0.9436, 0.784], ["O", 0.6482, 0.3241, 0.6628], ["O", 0.8237, 0.1063, 0.7882], ["O", 0.8971, 0.4073, 0.7806], ["O", 0.981, 0.3488, 0.9017], ["O", 0.148, 0.3313, 0.7177], ["O", 0.938, 0.015, 0.7221], ["O", 0.0803, 0.1133, 0.8433], ["O", 0.8334, 0.1561, 0.9625], ["O", 0.8998, 0.8441, 0.9088], ["O", 0.1681, 0.3449, 0.6613], ["O", 0.1013, 0.121, 0.775], ["Zr", 0.3433, 0.0161, 0.9339], ["Zr", 0.9868, 0.6489, 0.6869], ["N", 0.563, 0.2298, 0.7888], ["O", 0.6705, 0.8267, 0.661], ["O", 0.7805, 0.0762, 0.9046], ["N", 0.1723, 0.8178, 0.6648], ["Zr", 0.2666, 0.3291, 0.7582], ["Hf", 0.4872, 0.6613, 0.9334], ["Hf", 0.0001, 0.7329, 0.933], ["O", 0.6872, 0.336, 0.9626], ["O", 0.1698, 0.3479, 0.9605], ["O", 0.4723, 0.4905, 0.9612], ["N", 0.8323, 0.1729, 0.6614], ["N", 0.8531, 0.2058, 0.7225], ["Zr", 0.9693, 0.1845, 0.8708], ["O", 0.0216, 0.8606, 0.7814], ["O", 0.4774, 0.4894, 0.6623], ["O", 0.4535, 0.9541, 0.8992], ["Zr", 0.9106, 0.6325, 0.7591], ["Zr", 0.4543, 0.0988, 0.7477], ["Zr", 0.475, 0.333, 0.6926], ["N", 0.3072, 0.622, 0.9038], ["N", 0.9878, 0.0046, 0.6646], ["O", 0.2367, 0.4676, 0.8411], ["O", 0.716, 0.5692, 0.7777]]}, "structure_after_r2scan": {"lattice_angstrom": [[9.228, 5.328, 0.0], [-9.228, 5.328, 0.0], [0.0, 0.0, 43.931]], "sites_fractional": [["Si", 0.9984, 0.4952, 0.6234], ["Si", 0.1658, 0.8293, 0.6252], ["Si", 0.9976, 0.9975, 0.6251], ["Si", 0.1663, 0.3338, 0.6226], ["Si", 0.3354, 0.6669, 0.6229], ["Si", 0.3326, 0.1669, 0.6253], ["Si", 0.4974, 0.4979, 0.624], ["Si", 0.6677, 0.8316, 0.6239], ["Si", 0.5019, 0.0004, 0.6244], ["Si", 0.6647, 0.3317, 0.6243], ["Si", 0.8319, 0.6638, 0.6245], ["Si", 0.833, 0.1641, 0.6226], ["C", 0.1666, 0.6642, 0.6096], ["C", 0.3332, 0.9995, 0.6113], ["C", 0.1665, 0.1656, 0.6105], ["C", 0.3332, 0.4998, 0.6093], ["C", 0.5013, 0.8344, 0.6099], ["C", 0.4987, 0.3322, 0.61], ["C", 0.6647, 0.6633, 0.6098], ["C", 0.8325, 0.9974, 0.6089], ["C", 0.6655, 0.1662, 0.6097], ["C", 0.8316, 0.4971, 0.6098], ["C", 0.0004, 0.8318, 0.6103], ["C", 0.9999, 0.3315, 0.6087], ["Si", 0.1665, 0.6662, 0.5667], ["Si", 0.3331, 0.9999, 0.5673], ["Si", 0.1665, 0.166, 0.567], ["Si", 0.3333, 0.5, 0.5663], ["Si", 0.5005, 0.834, 0.5666], ["Si", 0.4999, 0.3332, 0.5668], ["Si", 0.6664, 0.6658, 0.5668], ["Si", 0.8333, 0.9992, 0.5665], ["Si", 0.6661, 0.1664, 0.5666], ["Si", 0.8327, 0.4994, 0.5668], ["Si", 0.0001, 0.8331, 0.5671], ["Si", 0.0, 0.333, 0.5661], ["C", 0.1667, 0.5, 0.5523], ["C", 0.3333, 0.8333, 0.5523], ["C", 0.1667, 1.0, 0.5523], ["C", 0.3333, 0.3333, 0.5523], ["C", 0.5, 0.6667, 0.5523], ["C", 0.5, 0.1667, 0.5523], ["C", 0.6667, 0.5, 0.5523], ["C", 0.8333, 0.8333, 0.5523], ["C", 0.6667, 1.0, 0.5523], ["C", 0.8333, 0.3333, 0.5523], ["C", 0.0, 0.6667, 0.5523], ["C", 0.0, 0.1667, 0.5523], ["Si", 0.1667, 0.5, 0.5092], ["Si", 0.3333, 0.8333, 0.5092], ["Si", 0.1667, 1.0, 0.5092], ["Si", 0.3333, 0.3333, 0.5092], ["Si", 0.5, 0.6667, 0.5092], ["Si", 0.5, 0.1667, 0.5092], ["Si", 0.6667, 0.5, 0.5092], ["Si", 0.8333, 0.8333, 0.5092], ["Si", 0.6667, 1.0, 0.5092], ["Si", 0.8333, 0.3333, 0.5092], ["Si", 0.0, 0.6667, 0.5092], ["Si", 0.0, 0.1667, 0.5092], ["C", 0.1667, 0.6667, 0.4948], ["C", 0.3333, 0.0, 0.4948], ["C", 0.1667, 0.1667, 0.4948], ["C", 0.3333, 0.5, 0.4948], ["C", 0.5, 0.8333, 0.4948], ["C", 0.5, 0.3333, 0.4948], ["C", 0.6667, 0.6667, 0.4948], ["C", 0.8333, 0.0, 0.4948], ["C", 0.6667, 0.1667, 0.4948], ["C", 0.8333, 0.5, 0.4948], ["C", 0.0, 0.8333, 0.4948], ["C", 0.0, 0.3333, 0.4948], ["Si", 0.1667, 0.6667, 0.4518], ["Si", 0.3333, 0.0, 0.4518], ["Si", 0.1667, 0.1667, 0.4518], ["Si", 0.3333, 0.5, 0.4518], ["Si", 0.5, 0.8333, 0.4518], ["Si", 0.5, 0.3333, 0.4518], ["Si", 0.6667, 0.6667, 0.4518], ["Si", 0.8333, 0.0, 0.4518], ["Si", 0.6667, 0.1667, 0.4518], ["Si", 0.8333, 0.5, 0.4518], ["Si", 0.0, 0.8333, 0.4518], ["Si", 0.0, 0.3333, 0.4518], ["C", 1.0, 0.5, 0.4377], ["C", 0.1667, 0.8333, 0.4377], ["C", 0.0, 0.0, 0.4377], ["C", 0.1667, 0.3333, 0.4377], ["C", 0.3333, 0.6667, 0.4377], ["C", 0.3333, 0.1667, 0.4377], ["C", 0.5, 0.5, 0.4377], ["C", 0.6667, 0.8333, 0.4377], ["C", 0.5, 1.0, 0.4377], ["C", 0.6667, 0.3333, 0.4377], ["C", 0.8333, 0.6667, 0.4377], ["C", 0.8333, 0.1667, 0.4377], ["Si", 1.0, 0.5, 0.3945], ["Si", 0.1667, 0.8333, 0.3945], ["Si", 0.0, 0.0, 0.3945], ["Si", 0.1667, 0.3333, 0.3945], ["Si", 0.3333, 0.6667, 0.3945], ["Si", 0.3333, 0.1667, 0.3945], ["Si", 0.5, 0.5, 0.3945], ["Si", 0.6667, 0.8333, 0.3945], ["Si", 0.5, 1.0, 0.3945], ["Si", 0.6667, 0.3333, 0.3945], ["Si", 0.8333, 0.6667, 0.3945], ["Si", 0.8333, 0.1667, 0.3945], ["C", 0.1667, 0.6667, 0.3802], ["C", 0.3333, 0.0, 0.3802], ["C", 0.1667, 0.1667, 0.3802], ["C", 0.3333, 0.5, 0.3802], ["C", 0.5, 0.8333, 0.3802], ["C", 0.5, 0.3333, 0.3802], ["C", 0.6667, 0.6667, 0.3802], ["C", 0.8333, 0.0, 0.3802], ["C", 0.6667, 0.1667, 0.3802], ["C", 0.8333, 0.5, 0.3802], ["C", 0.0, 0.8333, 0.3802], ["C", 0.0, 0.3333, 0.3802], ["H", 0.1667, 0.6667, 0.3558], ["H", 0.3333, 0.0, 0.3558], ["H", 0.1667, 0.1667, 0.3558], ["H", 0.3333, 0.5, 0.3558], ["H", 0.5, 0.8333, 0.3558], ["H", 0.5, 0.3333, 0.3558], ["H", 0.6667, 0.6667, 0.3558], ["H", 0.8333, 0.0, 0.3558], ["H", 0.6667, 0.1667, 0.3558], ["H", 0.8333, 0.5, 0.3558], ["H", 0.0, 0.8333, 0.3558], ["H", 0.0, 0.3333, 0.3558], ["Si", 0.9997, 0.509, 0.9982], ["Si", 0.1675, 0.8357, 0.0015], ["Si", 0.9999, 0.0005, 0.0006], ["Si", 0.1665, 0.3354, 0.9993], ["Si", 0.3325, 0.6666, 0.0002], ["Si", 0.3314, 0.1659, 0.0015], ["Si", 0.4965, 0.4973, 0.9996], ["Si", 0.6625, 0.8304, 0.9994], ["Si", 0.5051, 0.005, 0.9986], ["Si", 0.6716, 0.3347, 0.9993], ["Si", 0.8331, 0.6692, 0.9996], ["Si", 0.8352, 0.1654, 0.0004], ["C", 0.1681, 0.6692, 0.0144], ["C", 0.3355, 0.0017, 0.0143], ["C", 0.1659, 0.1691, 0.0142], ["C", 0.3324, 0.4996, 0.0143], ["C", 0.4988, 0.8347, 0.0136], ["C", 0.5013, 0.3331, 0.0132], ["C", 0.6639, 0.6644, 0.0136], ["C", 0.8318, 0.9979, 0.0143], ["C", 0.6701, 0.1685, 0.0145], ["C", 0.8327, 0.5028, 0.014], ["C", 0.0003, 0.8347, 0.0147], ["C", 0.0006, 0.3373, 0.0126], ["Si", 0.1668, 0.6668, 0.0573], ["Si", 0.3341, 1.0, 0.0573], ["Si", 0.1662, 0.1672, 0.0574], ["Si", 0.333, 0.4997, 0.0572], ["Si", 0.4997, 0.8338, 0.0569], ["Si", 0.5008, 0.3336, 0.057], ["Si", 0.666, 0.6659, 0.0569], ["Si", 0.8325, 0.9991, 0.0573], ["Si", 0.6672, 0.1668, 0.0572], ["Si", 0.8333, 0.5003, 0.0569], ["Si", 0.9998, 0.8333, 0.0574], ["Si", 0.0002, 0.3344, 0.0566], ["C", 0.1667, 0.5, 0.0715], ["C", 0.3333, 0.8333, 0.0715], ["C", 0.1667, 1.0, 0.0715], ["C", 0.3333, 0.3333, 0.0715], ["C", 0.5, 0.6667, 0.0715], ["C", 0.5, 0.1667, 0.0715], ["C", 0.6667, 0.5, 0.0715], ["C", 0.8333, 0.8333, 0.0715], ["C", 0.6667, 1.0, 0.0715], ["C", 0.8333, 0.3333, 0.0715], ["C", 0.0, 0.6667, 0.0715], ["C", 0.0, 0.1667, 0.0715], ["Si", 0.1667, 0.5, 0.1146], ["Si", 0.3333, 0.8333, 0.1146], ["Si", 0.1667, 1.0, 0.1146], ["Si", 0.3333, 0.3333, 0.1146], ["Si", 0.5, 0.6667, 0.1146], ["Si", 0.5, 0.1667, 0.1146], ["Si", 0.6667, 0.5, 0.1146], ["Si", 0.8333, 0.8333, 0.1146], ["Si", 0.6667, 1.0, 0.1146], ["Si", 0.8333, 0.3333, 0.1146], ["Si", 0.0, 0.6667, 0.1146], ["Si", 0.0, 0.1667, 0.1146], ["C", 0.1667, 0.6667, 0.129], ["C", 0.3333, 0.0, 0.129], ["C", 0.1667, 0.1667, 0.129], ["C", 0.3333, 0.5, 0.129], ["C", 0.5, 0.8333, 0.129], ["C", 0.5, 0.3333, 0.129], ["C", 0.6667, 0.6667, 0.129], ["C", 0.8333, 0.0, 0.129], ["C", 0.6667, 0.1667, 0.129], ["C", 0.8333, 0.5, 0.129], ["C", 0.0, 0.8333, 0.129], ["C", 0.0, 0.3333, 0.129], ["Si", 0.1667, 0.6667, 0.172], ["Si", 0.3333, 0.0, 0.172], ["Si", 0.1667, 0.1667, 0.172], ["Si", 0.3333, 0.5, 0.172], ["Si", 0.5, 0.8333, 0.172], ["Si", 0.5, 0.3333, 0.172], ["Si", 0.6667, 0.6667, 0.172], ["Si", 0.8333, 0.0, 0.172], ["Si", 0.6667, 0.1667, 0.172], ["Si", 0.8333, 0.5, 0.172], ["Si", 0.0, 0.8333, 0.172], ["Si", 0.0, 0.3333, 0.172], ["C", 1.0, 0.5, 0.1861], ["C", 0.1667, 0.8333, 0.1861], ["C", 0.0, 0.0, 0.1861], ["C", 0.1667, 0.3333, 0.1861], ["C", 0.3333, 0.6667, 0.1861], ["C", 0.3333, 0.1667, 0.1861], ["C", 0.5, 0.5, 0.1861], ["C", 0.6667, 0.8333, 0.1861], ["C", 0.5, 1.0, 0.1861], ["C", 0.6667, 0.3333, 0.1861], ["C", 0.8333, 0.6667, 0.1861], ["C", 0.8333, 0.1667, 0.1861], ["Si", 1.0, 0.5, 0.2293], ["Si", 0.1667, 0.8333, 0.2293], ["Si", 0.0, 0.0, 0.2293], ["Si", 0.1667, 0.3333, 0.2293], ["Si", 0.3333, 0.6667, 0.2293], ["Si", 0.3333, 0.1667, 0.2293], ["Si", 0.5, 0.5, 0.2293], ["Si", 0.6667, 0.8333, 0.2293], ["Si", 0.5, 1.0, 0.2293], ["Si", 0.6667, 0.3333, 0.2293], ["Si", 0.8333, 0.6667, 0.2293], ["Si", 0.8333, 0.1667, 0.2293], ["C", 0.1667, 0.6667, 0.2436], ["C", 0.3333, 0.0, 0.2436], ["C", 0.1667, 0.1667, 0.2436], ["C", 0.3333, 0.5, 0.2436], ["C", 0.5, 0.8333, 0.2436], ["C", 0.5, 0.3333, 0.2436], ["C", 0.6667, 0.6667, 0.2436], ["C", 0.8333, 0.0, 0.2436], ["C", 0.6667, 0.1667, 0.2436], ["C", 0.8333, 0.5, 0.2436], ["C", 0.0, 0.8333, 0.2436], ["C", 0.0, 0.3333, 0.2436], ["H", 0.1667, 0.6667, 0.268], ["H", 0.3333, 0.0, 0.268], ["H", 0.1667, 0.1667, 0.268], ["H", 0.3333, 0.5, 0.268], ["H", 0.5, 0.8333, 0.268], ["H", 0.5, 0.3333, 0.268], ["H", 0.6667, 0.6667, 0.268], ["H", 0.8333, 0.0, 0.268], ["H", 0.6667, 0.1667, 0.268], ["H", 0.8333, 0.5, 0.268], ["H", 0.0, 0.8333, 0.268], ["H", 0.0, 0.3333, 0.268], ["N", 0.9447, 0.7593, 0.7233], ["N", 0.2474, 0.9198, 0.8445], ["Hf", 0.0835, 0.7738, 0.8198], ["Zr", 0.6923, 0.1729, 0.6906], ["N", 0.2735, 0.9008, 0.7303], ["Hf", 0.5677, 0.359, 0.8811], ["O", 0.3295, 0.6516, 0.9626], ["Zr", 0.2523, 0.7651, 0.8809], ["O", 0.0736, 0.6139, 0.8468], ["O", 0.787, 0.5563, 0.8894], ["O", 0.463, 0.7194, 0.7703], ["Zr", 0.1036, 0.9616, 0.7402], ["N", 0.444, 0.4738, 0.7229], ["O", 0.9932, 0.4908, 0.6605], ["O", 0.914, 0.4992, 0.7244], ["N", 0.0092, 0.5411, 0.9598], ["O", 0.3411, 0.18, 0.6632], ["N", 0.1661, 0.4206, 0.7736], ["N", 0.5184, 0.0239, 0.9595], ["Zr", 0.7589, 0.9919, 0.7451], ["O", 0.8092, 0.9634, 0.8506], ["N", 0.6179, 0.7559, 0.894], ["N", 0.1789, 0.8881, 0.9039], ["O", 0.4414, 0.4383, 0.7857], ["O", 0.7419, 0.3972, 0.8381], ["Hf", 0.8238, 0.8241, 0.688], ["O", 0.4255, 0.7687, 0.8514], ["Zr", 0.0194, 0.3965, 0.74], ["Zr", 0.7769, 0.728, 0.8716], ["Zr", 0.8291, 0.9397, 0.9355], ["O", 0.9119, 0.7913, 0.8339], ["N", 0.1113, 0.6543, 0.7847], ["N", 0.8353, 0.6639, 0.6637], ["Hf", 0.9305, 0.9749, 0.8056], ["O", 0.7689, 0.8421, 0.7777], ["O", 0.5902, 0.2608, 0.7184], ["O", 0.1469, 0.1946, 0.9005], ["Zr", 0.3345, 0.8339, 0.6897], ["Zr", 0.5779, 0.3987, 0.8105], ["O", 0.9967, 0.0034, 0.9633], ["O", 0.3149, 0.1681, 0.7326], ["O", 0.17, 0.8466, 0.9636], ["Zr", 0.6121, 0.9305, 0.8732], ["O", 0.5079, 0.0014, 0.6632], ["Hf", 0.294, 0.7417, 0.7587], ["Hf", 0.6955, 0.1802, 0.9367], ["O", 0.6209, 0.069, 0.838], ["N", 0.9388, 0.3035, 0.8415], ["Zr", 0.1257, 0.4856, 0.9333], ["Zr", 0.4123, 0.5771, 0.8655], ["Zr", 0.1042, 0.4721, 0.8123], ["Zr", 0.4418, 0.0546, 0.8222], ["Zr", 0.773, 0.2353, 0.8087], ["O", 0.349, 0.6706, 0.6607], ["Zr", 0.2363, 0.083, 0.8715], ["Zr", 0.5827, 0.6389, 0.757], ["Hf", 0.3106, 0.5072, 0.6921], ["O", 0.588, 0.5432, 0.8495], ["Zr", 0.8981, 0.4387, 0.8745], ["N", 0.4304, 0.2307, 0.8454], ["Hf", 0.9963, 0.1722, 0.6867], ["O", 0.3193, 0.1595, 0.9638], ["O", 0.575, 0.0038, 0.7267], ["N", 0.2336, 0.6254, 0.7165], ["O", 0.6703, 0.7919, 0.7225], ["O", 0.4563, 0.4601, 0.9033], ["O", 0.8435, 0.6858, 0.9626], ["N", 0.6522, 0.8173, 0.9601], ["N", 0.4017, 0.1897, 0.9073], ["O", 0.7011, 0.2814, 0.8959], ["O", 0.0553, 0.6057, 0.9034], ["Hf", 0.3133, 0.2951, 0.9314], ["O", 0.3825, 0.9348, 0.784], ["O", 0.65, 0.3204, 0.6624], ["O", 0.8298, 0.0968, 0.7882], ["O", 0.8988, 0.3957, 0.7803], ["O", 0.985, 0.3375, 0.9015], ["O", 0.1535, 0.3263, 0.7172], ["O", 0.9423, 0.0088, 0.7217], ["O", 0.0843, 0.0998, 0.8433], ["O", 0.8362, 0.1538, 0.9625], ["O", 0.9052, 0.836, 0.9082], ["O", 0.1666, 0.3415, 0.6607], ["O", 0.1048, 0.1098, 0.7746], ["Zr", 0.3444, 0.0056, 0.9345], ["Zr", 0.987, 0.6423, 0.6869], ["N", 0.5674, 0.2185, 0.7891], ["O", 0.6736, 0.8246, 0.6608], ["O", 0.7842, 0.0653, 0.9046], ["N", 0.1719, 0.8124, 0.6646], ["Zr", 0.2717, 0.3204, 0.7578], ["Hf", 0.4895, 0.6539, 0.9338], ["Hf", 0.0026, 0.7217, 0.9332], ["O", 0.6866, 0.3289, 0.9622], ["O", 0.1725, 0.3411, 0.9605], ["O", 0.4751, 0.4852, 0.9613], ["N", 0.8352, 0.1679, 0.6612], ["N", 0.8576, 0.1995, 0.7219], ["Zr", 0.9733, 0.1709, 0.8713], ["O", 0.0285, 0.8503, 0.7814], ["O", 0.4772, 0.4845, 0.6619], ["O", 0.4568, 0.9415, 0.8995], ["Zr", 0.9141, 0.6236, 0.7595], ["Zr", 0.459, 0.0942, 0.7477], ["Zr", 0.4785, 0.3275, 0.692], ["N", 0.3078, 0.6067, 0.9037], ["N", 0.9869, 0.9989, 0.6641], ["O", 0.2471, 0.4582, 0.8398], ["O", 0.7186, 0.5586, 0.7777]]}, "definitions": "The barrier for holes is the channel's valence edge less the insulator's, and that for electrons is the insulator's conduction edge less the channel's. By our own rule, the glass's valence edge passes over one filled level for every 20 anions, which in oxides usually puts it 0.2 to 0.7 eV under the highest, and with nitrogen can put it further. Its conduction edge passes over up to as many empty levels that are spread over fewer than ten atoms.", "run_times": ["r²SCAN and HSE06 on the channel's crystal (8 atoms): 8 s on 16 vCPUs (Intel Xeon).", "melt, quench and vibrations of the glass with PET-MAD, 6 runs (101 atoms): 1,932 to 2,300 s each on 4 vCPUs (AMD EPYC).", "r²SCAN relaxation of the glass in the DFT code, 6 runs (101 atoms): 90 to 422 s each on 16 vCPUs (AMD EPYC, Intel Xeon).", "levels of the glass in the DFT code, once with HSE06 and twice with dielectric-dependent PBE0, 6 runs (101 atoms): 323 to 860 s each on 16 vCPUs (AMD EPYC, Intel Xeon).", "melt and quench of the insulator on the channel with PET-MAD, 10 runs (277 atoms): 632 to 1,728 s each on 16 vCPUs (AMD EPYC, Intel Xeon).", "r²SCAN relaxation of the stack in the DFT code, 10 runs (373 atoms): 204 to 708 s each on 16 vCPUs (AMD EPYC, Intel Xeon)."]}